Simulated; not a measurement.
{"formula": "Ca3RhGa3", "space_group": "C2/m", "property": "orbital make-up of the electronic states", "method": {"name": "r²SCAN, with Löwdin's projections of the states", "program": "our DFT code", "known_error": "In our tests on 61 crystals, our DFT code and VASP agreed within 0.05 eV on a centre and 1 point on a share nine times in ten, but another choice of orbitals often changes a share by 10 to 60% of itself, and typically moves a centre by 0.1 eV, or by 0.3 for an early metal's d and 0.7 for a metal's p."}, "notes": ["Our DFT code projects the states on free atoms' orbitals, made orthogonal by Löwdin's method, and our own script averages over energy, so counts and shares are approximate.", "A shell's centre is the mean energy of the middle 80% of its filled states, over all its element's atoms, and its marks are the means around their 10% and 90% points. Its count includes its share of the bonds, so a formally empty shell has one too.", "Energies are from the Fermi level, and states are counted down to −12 eV, or −17 for Ga 4s and Ga 4p. A shell may have gaps between its marks, so its centre is a mean and needn't be a level. Weight in a distant band can pull a mark far out, and the centre too.", "Densities of states are of both spins, and are converged to about 5%, except beside narrow peaks and in dips. Those at the Fermi level are averaged over about 0.1 eV, so beside a steep edge they take in its tail.", "The rest of the states lies in shells that aren't named, such as most elements' outer s, or in no orbital, as between the atoms. Most metals' empty p shells aren't projected on, so their neighbours' counts and shares take in part of that weight.", "The empty d shell of Ca is projected on for the shares, and not for the counts.", "The d shell of Ca is wide enough to take in part of the neighbours' states, so its weight at the Fermi level can be too high."], "values": {"filled_shells": {"Rh 4d": {"electrons_per_atom": 8.6, "centre_eV": -2.31, "lower_mark_eV": -3.7, "upper_mark_eV": -1.1}, "Ga 4s": {"electrons_per_atom": 1.4, "centre_eV": -6.18, "lower_mark_eV": -7.9, "upper_mark_eV": -2.5}, "Ga 4p": {"electrons_per_atom": 2.7, "centre_eV": -1.88, "lower_mark_eV": -4.9, "upper_mark_eV": -0.3}}, "states_at_the_fermi_level_per_eV_per_atom": 0.6, "mean_states_per_eV_per_atom_in_ranges_from_the_fermi_level": {"−1.5 to 0 eV": 0.6, "−0.3 to 0 eV": 0.65, "0 to 0.3 eV": 0.51, "0 to 1.5 eV": 0.54}, "shares_at_the_fermi_level_percent": {"Ga 4p": 50, "Ca 3d": 29, "Rh 4d": 11, "Ga 4s": 3, "the rest": 7}, "states_at_the_fermi_level_per_eV_per_atom_of_its_element": {"Ca 3d": 0.4, "Rh 4d": 0.47, "Ga 4s": 0.041, "Ga 4p": 0.7}}, "structure": {"cell": {"a": 10.788, "b": 4.436, "c": 14.677, "beta": 111.37}, "sites": [["Ca", "4i", 0.0265, 0, 0.3849], ["Ca", "4i", 0.1032, 0, 0.9236], ["Ca", "4i", 0.2546, 0, 0.2318], ["Rh", "4i", 0.2592, 0, 0.5885], ["Ga", "4i", 0.3514, 0, 0.4546], ["Ga", "4i", 0.396, 0, 0.9212], ["Ga", "4i", 0.4349, 0, 0.7572]], "relaxed_in": "r²SCAN", "starting_structure": "a calculated one from the Alexandria database"}, "ground_state": {"method": "r²SCAN", "program": "our DFT code", "energy_above_hull_meV_per_atom": 24, "magnetic_order": "none"}, "notes_on_the_results": {"notes": ["Within 1.5 eV of the Fermi level the density of states, per eV and atom and averaged over about 0.1 eV, is highest (0.75) at +1.35 eV. Within 1.5 eV of the Fermi level it is lowest (0.39) at +0.85 eV."]}, "run_times": {"this_property": ["Our DFT code, r²SCAN single point with density of states, 2 runs (14 atoms, 9×9×9 k-mesh, 16×16×16 k-mesh for the density of states): 3.4 to 3.5 min each on 16 vCPUs (AMD EPYC).", "Of these, the runs added for the analysis of the shells (methods run: r²SCAN) used 54 vCPU-minutes.", "Of these, the runs added for the analysis of the Fermi level (methods run: r²SCAN) used 56 vCPU-minutes.", "A calculation may also rest on runs that weren't added for it."]}}